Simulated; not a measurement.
{"formula": "Na3Ni2FeO6", "space_group": "C2/m", "property": "refractive index and optical absorption", "method": {"name": "r²SCAN+U by independent particles, moved to HSE06's gap, without excitons, local fields, phonons or spin–orbit coupling", "program": "dft", "known_error": "We have no test on magnets, and in our tests on 54 other crystals with direct gaps over 1.2 eV, it missed the refractive index measured below the gap by 3% on average."}, "notes": ["The onsets share the error of HSE06's gap. In our tests on 44 magnetic insulators of 3d metals, HSE06 missed the measured gap, mostly an edge of absorption, by 0.7 eV on average, and was usually too wide.", "The remaining notes are on the crystal's structure and ground state.", "In our tests on oxides, the gap in r²SCAN with a U missed measured ones by 0.5 eV on average, and was about as often too wide as too narrow.", "r²SCAN+U can choose the wrong magnetic order, or give one to a crystal that really has none."], "caution": "Some of these results are doubtful; see the notes after them.", "structure": {"cell": {"a": 5.307, "b": 8.674, "c": 5.611, "beta": 110.15}, "sites": [["Na", "2a", 0, 0, 0], ["Na", "4g", 0, 0.3323, 0], ["Ni", "4h", 0, 0.1668, 0.5], ["Fe", "2d", 0, 0.5, 0.5], ["O", "4i", 0.2176, 0, 0.6927], ["O", "8j", 0.219, 0.3269, 0.7031]], "relaxed_in": "r²SCAN+U (U = 2.4 eV on Ni and 2.5 eV on Fe)", "starting_structure": "a calculated one from the Alexandria database"}, "values": {"refractive_index_at_long_wavelengths": 2.17, "electronic_permittivity": 4.71, "refractive_index_at_589_nm": 2.36, "refractive_index_at_589_nm_by_polarisation": {"at 7° from c": 2.03, "nearly perpendicular to the bc plane": 2.38, "along b": 2.62}, "birefringence_at_long_wavelengths": 0.466, "birefringence_at_589_nm": 0.593, "abbe_number": null, "onset_of_direct_absorption_at_1_per_μm_eV": 2.31, "onset_above_band_gap_eV": 0.18, "onset_of_direct_absorption_at_10_per_μm_eV": 3.41, "direct_absorption_at_589_nm_per_μm": 0, "efficiency_of_an_ideal_solar_cell_0.5_μm_thick_by_direct_absorption_percent": 15.0}, "ground_state": {"method": "r²SCAN+U", "program": "dft", "energy_above_hull_meV_per_atom": 11, "magnetic_order": "antiferromagnetic"}, "notes_on_the_results": {"notes": ["Every transition is moved up by 1.44 eV, which makes the least direct gap 2.22 eV, as in HSE06. The band gap in HSE06 is 2.13 eV, and without phonons nothing is absorbed between the two.", "The transition across r²SCAN+U's least direct gap is forbidden or nearly so: its Kane energy 2|p|²/m is under 0.01 eV. No transition at that point up to 3.0 eV higher has a mean Kane energy of 1 eV.", "Some polarisation reaches 1 per μm at 2.30 eV, and at 2.48 eV all of them do, a spread of 0.18 eV. The first polarisation lies at 14° from a and the last perpendicular to the ab plane, 74° apart.", "Up to 9 eV, the mean ε₂, smoothed by 0.1 eV, has 5 peaks, of which the lowest in energy and the most prominent are 1.1 at 2.8 eV, 4.6 at 3.9 eV, 5.1 at 4.8 eV and 5.7 at 5.5 eV.", "The mean index rises by 0.1246 from 656 to 486 nm, for an Abbe number of 10.9, which doesn't count, since the crystal absorbs at or near those wavelengths.", "Sunlight (AM1.5G) offers 11.8 mA/cm² above the band gap of 2.13 eV, of which a film 500 nm thick on a mirror, with no reflection at its front, absorbs 8.9 by direct transitions. With only the radiative loss of a perfect absorber with that gap, a film's efficiency would be 15.0%. That is as uncertain as the absorption near the edge.", "The shift exceeds the gap that it corrects, so the strength of the absorption near the edge is uncertain. Where that absorption is strong, the index is uncertain too, even at long wavelengths. In a magnet one shift for all transitions is crude, and those within an ion's own shell, which colour many such crystals, are missing."]}, "run_times": {"this_property": ["HSE06 single point with band energies (24 atoms, 36 k-points, bands at 4 k-points, spin-polarised): 1.8 min on 16 vCPUs (Intel Xeon).", "r²SCAN+U single point with independent-particle optics (24 atoms, 180 k-points, 45-point k-mesh for the optics, 204 bands, k·p interpolation between the k-points, spin-polarised): 2.3 min on 16 vCPUs (Intel Xeon).", "r²SCAN+U single point with independent-particle optics (24 atoms, 180 k-points, 1 k-point for the optics, 60 empty bands, spin-polarised): 58 s on 16 vCPUs (Intel Xeon).", "Together these used 80 vCPU-minutes."]}}